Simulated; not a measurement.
{"formula": "MgTi4AlN2", "space_group": "P-6m2", "property": "plasma frequency and Fermi velocity", "method": {"name": "r²SCAN", "program": "The DFT code and BoltzTraP2 26.3.1", "known_error": "In our tests on 28 metals, its plasma frequencies missed the measured ones by 13% in the median and were mostly too high, most of all in the magnets Fe and FeSn, at 1.7 and 2.6 times the measured."}, "notes": ["BoltzTraP2 interpolated the bands from 364 irreducible k-points. The sums over the Fermi surface are at 300 K, without spin–orbit coupling. The plasma frequency is Drude's, unscreened. All electrons are taken to have one mean free path λ, which isn't calculated. Correlations that make electrons heavier are left out."], "values": {"plasma_frequency_eV": 2.44, "rms_fermi_velocity_1e5_m_per_s": 2.6, "resistivity_times_mean_free_path_1e-16_ohm_m2": 23.9, "lowest_plasma_frequency_eV": 1.41, "highest_plasma_frequency_eV": 2.82, "resistivity_times_mean_free_path_along_best_axis_1e-16_ohm_m2": 18.8, "resistivity_times_mean_free_path_along_worst_axis_1e-16_ohm_m2": 51.5}, "structure": {"cell": {"a": 3.008, "c": 14.084}, "sites": [["Mg", "1a", 0, 0, 0], ["Ti", "2g", 0, 0, 0.3418], ["Ti", "2h", "1/3", "2/3", 0.1797], ["Al", "1d", "1/3", "2/3", 0.5], ["N", "2i", "2/3", "1/3", 0.259]], "relaxed_in": "r²SCAN", "starting_structure": "a calculated one from the Open Quantum Materials Database"}, "ground_state": {"method": "r²SCAN", "program": "dft", "energy_above_hull_meV_per_atom": 41, "magnetic_order": "none"}, "notes_on_the_results": {"notes": ["The plasma frequency is 2.82 eV in the ab plane and 1.41 along c, with a root mean square of 2.44. On their own k-mesh, these sums have 0.46 states per eV and atom at the Fermi level.", "The resistivity times λ is 18.8 × 10⁻¹⁶ Ω m² in the ab plane and 51.5 along c, with a harmonic mean of 23.9."]}, "run_times": {"this_property": ["r²SCAN single point with band energies, 2 runs (8 atoms, 507 k-points): 16 s (bands at 81 k-points) and 21 s (bands at 156 k-points) on 4 vCPUs (AMD EPYC).", "r²SCAN single point with band energies, 3 runs (8 atoms, 507 k-points): from 8 s (bands at 364 k-points) to 14 s (bands at 320 k-points) on 16 vCPUs (AMD EPYC), summing to 35 s.", "BoltzTraP2, band interpolation and Boltzmann transport, 3 runs (8 atoms, 6 bands): from 4 s (81 irreducible k-points) to 5 s (364 irreducible k-points) on 4 vCPUs, summing to 14 s.", "Together these used 13 vCPU-minutes."]}}